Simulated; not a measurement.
{"formula": "SrAg2Te2", "space_group": "P-3m1", "property": "infrared spectrum", "method": {"name": "r²SCAN+rVV10, from the harmonic vibrations at Γ and the Born charges, with the response to a field in r²SCAN", "program": "dft", "known_error": "In our tests of r²SCAN on 200 measured infrared and Raman lines of 41 crystals, half of the frequencies were within 1.6% and nine in ten within 7%, soft ones worst, but no intensity was compared with a measurement."}, "notes": ["By symmetry, the optical modes are 2A1g + 2Eg, seen in Raman spectra alone; and 2A2u + 2Eu, seen in infrared spectra alone.", "Only a few kinds of bond are examined in naming a mode's motion, so it may also stretch others.", "The lines are at their harmonic, transverse frequencies. Stability away from Γ wasn't calculated. Intensities are areas, averaged over directions and for a mole of the formula as it's written. A relative one has the largest as 100, and is null where symmetry forbids the line. Brackets give the direction of the field that is absorbed. Only the main shares of the kinetic energy are given.", "The values leave out spin–orbit coupling.", "The remaining notes are on the crystal's structure and ground state.", "r²SCAN+rVV10 puts Cu's and Ag's filled d levels too high, so such a compound's gap is typically 0.6 to 1.1 eV too narrow, and can close.", "With spin–orbit coupling a gap in r²SCAN+rVV10 is usually too narrow, so it needn't be nearer the real one than the gap without."], "caution": "The crystal's structure or ground state is in some doubt; see the notes after the results.", "values": {"infrared_active_lines": 4, "strongest_line_cm-1": 122, "its_intensity_km_per_mol": 345, "total_intensity_km_per_mol": 574, "highest_polar_longitudinal_frequency_cm-1": 162, "lines": [{"frequency_cm-1": 34, "symmetry": "Eg", "relative_intensity": null, "raman_active": true, "kinetic_energy": "Ag 70%, Te 30%"}, {"frequency_cm-1": 59, "symmetry": "A1g", "relative_intensity": null, "raman_active": true, "kinetic_energy": "Ag 90%"}, {"frequency_cm-1": 75, "symmetry": "Eu (⊥ c)", "relative_intensity": 7, "raman_active": false, "kinetic_energy": "Ag 57%, Sr 28%", "motion": "stretches Ag–Te"}, {"frequency_cm-1": 100, "symmetry": "A2u (∥ c)", "relative_intensity": 11, "raman_active": false, "kinetic_energy": "Ag 61%, Te 32%", "motion": "stretches Ag–Te"}, {"frequency_cm-1": 112, "symmetry": "Eg", "relative_intensity": null, "raman_active": true, "kinetic_energy": "Te 70%, Ag 30%", "motion": "stretches Ag–Te"}, {"frequency_cm-1": 122, "symmetry": "Eu (⊥ c)", "relative_intensity": 100, "raman_active": false, "kinetic_energy": "Sr 57%, Te 39%"}, {"frequency_cm-1": 133, "symmetry": "A1g", "relative_intensity": null, "raman_active": true, "kinetic_energy": "Te 90%", "motion": "stretches Ag–Te"}, {"frequency_cm-1": 133, "symmetry": "A2u (∥ c)", "relative_intensity": 48, "raman_active": false, "kinetic_energy": "Sr 77%, Te 23%"}]}, "structure": {"cell": {"a": 4.661, "c": 7.665}, "sites": [["Ag", "2d", "1/3", "2/3", 0.3789], ["Sr", "1a", 0, 0, 0], ["Te", "2d", "1/3", "2/3", 0.7525]], "relaxed_in": "r²SCAN+rVV10", "starting_structure": "a calculated one from the Open Quantum Materials Database"}, "ground_state": {"method": "r²SCAN+rVV10", "program": "dft", "energy_above_hull_meV_per_atom": 21, "magnetic_order": "none"}, "notes_on_the_results": {"notes": ["The Born charges, as means over directions and each element's atoms, are 1.16 for Ag, 2.59 for Sr and −2.45 for Te.", "The remaining notes are on the crystal's structure and ground state.", "Learned potentials relaxed some other structures of this formula and put them higher, and DFT didn't calculate them, so one may still be lower."]}, "run_times": {"this_property": ["r²SCAN+rVV10 finite-difference Γ-point phonons with their ground state (5 atoms, 196 k-points): 18 s on 16 vCPUs (AMD EPYC).", "r²SCAN DFPT permittivity and Born charges with their ground state (5 atoms, 196 k-points, 405-point k-mesh for the density and further k-points of its own for the field's response): 39 s on 16 vCPUs (AMD EPYC).", "Together these used 15 vCPU-minutes."]}}